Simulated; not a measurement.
{"reaction": "[In(H₂O)₆]³⁺ + H₂PO₄⁻ ⇌ [In(H₂PO₄)(H₂O)₅]²⁺ + H₂O", "what": "Binding of H₂PO₄⁻, to give In(III) with 1 × phosphate, at a net charge of +2", "ligand": {"name": "phosphate", "as_a_neutral_molecule": "H₃PO₄", "SMILES_without_its_movable_protons,_and_with_its_donors_numbered": "[O-:1]P([O-:2])([O-:3])=[O:4]"}, "about": "An equilibrium in water at 25 °C and infinite dilution, of the sort that decides what wet etches, cleans and polishes dissolve and keep in solution. A complex here has one central atom, and is given in its lowest form found, with whatever number of bound waters that has. Ions and ligands are crossed to fill series, so many of these species would really precipitate, polymerise or react further, or form too slowly to be seen, and none of that is considered.", "series": ["Binding of H₂PO₄⁻, to give M(III) with 1 × phosphate, at a net charge of +2", "Binding of L, with a charge of −1, to give In(III) with 1 × L, at a net charge of +2", "Binding of H₂PO₄⁻, to give In(III) with n × phosphate, at a net charge of +3 − n"], "method": {"solvent": "There are two models of the water, both inside a continuum. The fuller one gives each solute 12 explicit outer waters, beyond any that are bound to its centre. The other has no outer waters. The continuum has no hydrogen bonds, and hydrates small or highly charged ions too weakly, so without outer waters a reaction that neutralises charge is often too favourable by many powers of ten.", "structures": "The learned potential OrbMol-v2, with a cheap continuum and corrections from DFT, searched the number of bound waters, the donors, the protons' places, the shape and the conformation. The lowest forms were then relaxed in B3LYP-D4 by PySCF, in C-PCM water with SMD's radii, with def2-SVP on H to F, def2-TZVP on heavier atoms (less the main groups' f functions), and diffuse functions on N, chalcogens and halogens. They were ranked by their free energy in ωB97M-V, the main method, less 8 kJ/mol for each bound water, which is our estimate of its gain from outer waters. The lowest was given outer waters, as were any close second and any likely form with one or two more bound waters, which may last only among outer ones. The lowest of those was then taken, by that method and the potential's vibrations, or by DFT's own where those were in doubt. It's used in every method. The model with no outer waters uses the form from which that cluster was begun, which needn't be its own lowest. Except under its clusters, a species is described below as it is with no outer waters.", "outer_waters": "The learned potential searched about 250 arrangements of the outer waters on that form, and B3LYP-D4 relaxed the whole of the likeliest cluster in which the solute keeps its protons and ligands. Its vibrations are from one-sided differences of DFT's forces, less the potential's estimate of their anharmonic error. A solute X has the chemical potential of X(H₂O)₁₂, less that of (H₂O)₁₂ at a twelfth of the liquid's concentration. One minimum so stands for the liquid's many arrangements. Bound waters may come off as it relaxes, which leaves more than 12 outer ones, and those further ones are subtracted at water's own chemical potential. The solute's conformation isn't searched again among the waters, so it may keep an inner hydrogen bond that they would really open. A free ligand, or an ion with only water's ligands, usually has the mean of two or three independent searches. Any CCSD(T) value with outer waters is ωB97M-V's, plus what CCSD(T) changes in the reaction without them, in which each proton is for this counted as H₃O⁺ less H₂O. There is none if a species has another form among the waters.", "free_energies": "All methods share the terms for nuclear motion: a rigid rotor with B3LYP-D4's unscaled harmonic vibrations, from differences of its forces, with Grimme's free-rotor entropy for modes under about 100 cm⁻¹. Small imaginary wavenumbers, which waters' nearly free turns often give, count as real. The terms include the spin's multiplicity and the symmetry number, which for a complex and its clusters is that of its donors on the nearest ideal polyhedron, halved if it's chiral and its ligand isn't. A linear complex has the whole molecule's, if that is larger. Other forms, conformers and orbital degeneracy aren't counted. Solutes are at 1 mol/L, and water is the pure liquid.", "energies": "Final energies are single points by PySCF, in the def2-TZVPD basis with density fitting, in SMD's continuum of water at 25 °C, with SMD18's radii for Br and I and at least 2 Å for each metal. Elements past Kr have def2's scalar-relativistic core potentials, and there is no other relativity, no spin–orbit coupling and no counterpoise correction. The second continuum is C-PCM, with 1.2 times the van der Waals radii (1.32 Å for H, and at least 2.4 Å for metals) and no surface tensions. The values in a vacuum are on the same structures. There most ions with two or more negative charges don't bind their last electrons, which only the basis holds in. CCSD(T) is a composite estimate of its basis limit in a vacuum, with ωB97M-V's solvation energy added: Hartree–Fock in quadruple zeta, MP2's correlation extrapolated from triple and quadruple zeta (both by PySCF), and Psi4's DLPNO-CCSD(T) less its local MP2 in triple zeta, with its normal cut-offs, but for a tight one on pairs and looser ones on triples. The bases are jun-cc-pV(n+d)Z for H, B to F and Al to Cl, cc-pwCVnZ for the d block, and aug-cc-pwCVnZ less its highest diffuse shell for the heavier p block, with core potentials from Cu on. The d block's outer cores and the heavier p block's d shells are correlated, and other cores are frozen. On 14 small reactions of ours, the local approximation was 0.014 eV (0.6% of their mean size) from canonical CCSD(T) on average, and at most 0.04 eV (3%), and bound every complex a little too weakly.", "water": "With outer waters, a water molecule's chemical potential is the step from (H₂O)₁₂ to (H₂O)₁₃, by the means of about 16 searches of each. Without them, it's that of one molecule in the continuum, at 55.34 mol/L.", "properties": "Charges, spins and Wiberg's bond orders are of ωB97M-V's orbitals in SMD, in intrinsic atomic orbitals that are built on the free atoms' Hartree–Fock orbitals. The frontier levels are that calculation's too, where the lowest empty one is often a diffuse state, and the dipole is about the centre of mass.", "tests": "Of 464 species that were searched again with twice the starts, 13 came out over 14 kJ/mol lower with outer waters, which is 2.5 powers of ten in a constant, and 13 as much higher. The largest fall was 25 kJ/mol. Of 925 searches of outer waters on ions that had several, 1 ended over 25 kJ/mol above their middle one, or the lower of two. Such a stray is left out, but wouldn't be noticed in a complex with a ligand, which nearly always has only one. In 189 reactions with no outer waters, ωB97M-V/def2-QZVPPD was 2.9 kJ/mol from the main method on average (4.2% of their free energies' mean size). In 189 reactions with no outer waters, ωB97M-V by Psi4 was 0.9 kJ/mol from the main method on average (1.3% of their free energies' mean size).", "runs": "The runs below include those on rival forms, whose warnings needn't apply to the forms that are used."}, "results": [{"model": "with 12 outer waters", "equation": "[In(H₂O)₆]³⁺ + H₂PO₄⁻ ⇌ [In(H₂PO₄)(H₂O)₅]²⁺ + H₂O", "known_error": "Against 553 binding constants that were measured, or follow from measured constants, ωB97M-V's values with 12 outer waters were 2.5 powers of ten off on average (50% of their mean size), with a mean error of +1.8. The other methods' average misses were: PBE0-D3(BJ) 3.3, r²SCAN-D4 2.9, CCSD(T) 2.5 (on 131). Between like-charged cases that differ only in the ion or the ligand, the 2741 changes were off by 67% of their measured mean size, and 92% of the 1754 of a power of ten or more had the right sign. Within one oxidation state, the 2708 changes were off by 67% of their measured mean size, and 92% of the 1736 of a power of ten or more had the right sign. The check of ωB97M-V, whose marks were 2 powers of ten, 50% and 85%, was missed. For the 270 with a ligand that we class, like this one, as binding by one donor, the mean error was +0.3, with a standard deviation of 1.9. For the 51 with this case's charges, the mean error was +0.3, with a standard deviation of 2.1. For the 17 with this ion, the mean error was +0.4, with a standard deviation of 2.4. For the 30 with this ligand, the mean error was −0.5, with a standard deviation of 2.0.", "scatter": "Independent searches of one solute's outer waters scatter by about 6 kJ/mol, which here is a standard deviation of about 1.4 in the value.", "log₁₀ K of binding": {"ωB97M-V": 1.9, "PBE0-D3(BJ)": 1.9, "r²SCAN-D4": 1.2, "CCSD(T)": 2.5}, "agreement": "The 4 methods agree in sign, and span 1.3, or 68% of ωB97M-V's value. They share the structures and the model of the water, whose errors aren't in that spread."}, {"model": "with no outer waters", "equation": "[In(H₂O)₆]³⁺ + H₂PO₄⁻ ⇌ [In(H₂PO₄)(H₂O)₅]²⁺ + H₂O", "known_error": "Against 553 binding constants that were measured, or follow from measured constants, ωB97M-V's values with no outer waters were 9.3 powers of ten off on average (185% of their mean size), with a mean error of +9.3. The other methods' average misses were: PBE0-D3(BJ) 10.0, r²SCAN-D4 10.1, LC-ωPBE-D3(BJ) 10.4, CCSD(T) 9.1 (on 188). Between like-charged cases that differ only in the ion or the ligand, the 2741 changes were off by 121% of their measured mean size, and 93% of the 1754 of a power of ten or more had the right sign. Within one oxidation state, the 2708 changes were off by 120% of their measured mean size, and 93% of the 1736 of a power of ten or more had the right sign. The check of ωB97M-V, whose marks were 2 powers of ten, 50% and 85%, was missed. For the 270 with a ligand that we class, like this one, as binding by one donor, the mean error was +6.9, with a standard deviation of 5.1. For the 51 with this case's charges, the mean error was +10.5, with a standard deviation of 5.4. For the 17 with this ion, the mean error was +11.2, with a standard deviation of 5.1. For the 30 with this ligand, the mean error was +6.5, with a standard deviation of 3.8.", "log₁₀ K of binding": {"ωB97M-V": 9.4, "PBE0-D3(BJ)": 10.0, "r²SCAN-D4": 10.0, "LC-ωPBE-D3(BJ)": 9.5, "CCSD(T)": 10.0}, "agreement": "The 5 methods agree in sign, and span 0.6, or 6% of ωB97M-V's value. They share the structures and the model of the water, whose errors aren't in that spread.", "in_another_continuum": {"ωB97M-V in C-PCM": 17.0}}], "free_energy's_parts_kJ_per_mol": {"ωB97M-V energy in a vacuum": -1317.4, "ωB97M-V SMD solvation": 1238.8, "B3LYP-D4 nuclear motion, with spin and symmetry": 24.7, "total with no outer waters": -53.9, "ωB97M-V change to the model with outer waters": 43.0, "total with 12 outer waters": -11.0}, "species": [{"species": "[In(H₂O)₆]³⁺", "spin": "singlet", "coordination_number": 6, "shape": "octahedral", "bonds_to_the_centre": [{"donor": "H₂O", "B3LYP-D4_lengths_Å": [2.191, 2.192, 2.193, 2.193, 2.197, 2.199], "ωB97M-V_bond_orders": [0.33, 0.33, 0.33, 0.33, 0.33, 0.33]}], "ωB97M-V_charges_e": {"In": 1.79, "H₂O, on average": 0.2}, "most_positive_proton": {"on": "O", "ωB97M-V_charge_e": 0.451, "B3LYP-D4_bond_length_Å": 0.974}, "ωB97M-V_levels_eV": {"highest filled": -13.05, "lowest empty": -0.287}, "ωB97M-V_dipole_D": 6.04, "ωB97M-V_SMD_solvation_energy_kJ_per_mol": -1974.4, "CCSD_T1_diagnostic": 0.0109, "B3LYP-D4_zero_point_energy_kJ_per_mol": 389.9, "symmetry_number": 24, "searched": {"relaxations by the learned potential": 264, "constitutions ranked by DFT": 9, "forms that DFT began to relax": 6}, "other_forms": [{"form": "[In(H₂O)₇]³⁺", "spin": "singlet", "shape": "capped trigonal prismatic", "donors": {"H₂O": 7}, "free_energy_above_it_with_no_outer_waters_kJ_per_mol": {"ωB97M-V": 15.3, "PBE0-D3(BJ)": 21.7, "r²SCAN-D4": 11.4, "LC-ωPBE-D3(BJ)": 23.9}}, {"form": "[In(H₂O)₈]³⁺", "spin": "singlet", "shape": "square antiprismatic", "donors": {"H₂O": 8}, "free_energy_above_it_with_no_outer_waters_kJ_per_mol": {"ωB97M-V": 23.5, "PBE0-D3(BJ)": 35.5, "r²SCAN-D4": 18.6, "LC-ωPBE-D3(BJ)": 40.1}}], "forms_compared_with_outer_waters": {"about": "Each is from its own search, and as DFT left it. Their free energies are by ωB97M-V and the learned potential's vibrations, and are unsure by about 10 kJ/mol. ", "forms": [{"form": "[In(H₂O)₆]³⁺", "spin": "singlet", "shape": "octahedral", "donors": {"H₂O": 6}, "free_energy_kJ_per_mol": 0}, {"form": "[In(H₂O)₈]³⁺", "spin": "singlet", "shape": "dodecahedral", "donors": {"H₂O": 8}}]}, "its_clusters_with_outer_waters": [{"hydrogen_bonds_given_to_the_outer_waters": 12, "hydrogen_bonds_taken_from_them": 3, "ωB97M-V_charge_on_them_e": 0.91, "B3LYP-D4_bonds_to_the_centre_Å": {"H₂O": [2.196, 2.199, 2.2, 2.203, 2.204, 2.215]}, "ωB97M-V_chemical_potential_less_that_with_no_outer_waters_kJ_per_mol": -68.6}, {"hydrogen_bonds_given_to_the_outer_waters": 12, "hydrogen_bonds_taken_from_them": 2, "ωB97M-V_charge_on_them_e": 0.98, "B3LYP-D4_bonds_to_the_centre_Å": {"H₂O": [2.168, 2.185, 2.198, 2.198, 2.219, 2.233]}, "ωB97M-V_chemical_potential_less_that_with_no_outer_waters_kJ_per_mol": -74.7}]}, {"species": "H₂PO₄⁻", "spin": "singlet", "the_ligands'_movable_protons_are_on": {"phosphoryl O": 2}, "most_positive_proton": {"on": "O", "ωB97M-V_charge_e": 0.425, "B3LYP-D4_bond_length_Å": 0.972}, "ωB97M-V_most_negative_donor's_charge_e": -1.15, "ωB97M-V_levels_eV": {"highest filled": -10.237, "lowest empty": 0.925}, "ωB97M-V_dipole_D": 7.3, "ωB97M-V_SMD_solvation_energy_kJ_per_mol": -314.3, "CCSD_T1_diagnostic": 0.0139, "B3LYP-D4_zero_point_energy_kJ_per_mol": 95.9, "symmetry_number": 1, "searched": {"relaxations by the learned potential": 176, "constitutions ranked by DFT": 1, "forms that DFT began to relax": 2}, "its_clusters_with_outer_waters": [{"hydrogen_bonds_given_to_the_outer_waters": 2, "hydrogen_bonds_taken_from_them": 7, "ωB97M-V_charge_on_them_e": -0.21, "ωB97M-V_chemical_potential_less_that_with_no_outer_waters_kJ_per_mol": -25.5}, {"hydrogen_bonds_given_to_the_outer_waters": 2, "hydrogen_bonds_taken_from_them": 8, "ωB97M-V_charge_on_them_e": -0.24, "ωB97M-V_chemical_potential_less_that_with_no_outer_waters_kJ_per_mol": -30.9}, {"hydrogen_bonds_given_to_the_outer_waters": 2, "hydrogen_bonds_taken_from_them": 6, "ωB97M-V_charge_on_them_e": -0.21, "ωB97M-V_chemical_potential_less_that_with_no_outer_waters_kJ_per_mol": -27.9}]}, {"species": "[In(H₂PO₄)(H₂O)₅]²⁺", "spin": "singlet", "coordination_number": 6, "shape": "octahedral", "opposite_each_other": ["H₂O and H₂O", "H₂O and H₂O", "H₂O and phosphoryl O of H₂PO₄"], "bonds_to_the_centre": [{"donor": "phosphoryl O of H₂PO₄", "B3LYP-D4_lengths_Å": [2.123], "ωB97M-V_bond_orders": [0.42]}, {"donor": "H₂O", "B3LYP-D4_lengths_Å": [2.202, 2.203, 2.204, 2.21, 2.23], "ωB97M-V_bond_orders": [0.32, 0.32, 0.32, 0.33, 0.31]}], "ωB97M-V_charges_e": {"In": 1.71, "H₂PO₄": -0.6, "H₂O, on average": 0.18}, "the_ligands'_movable_protons_are_on": {"phosphoryl O": 2}, "most_positive_proton": {"on": "O", "ωB97M-V_charge_e": 0.449, "B3LYP-D4_bond_length_Å": 0.974}, "ωB97M-V_levels_eV": {"highest filled": -11.236, "lowest empty": -0.101}, "ωB97M-V_dipole_D": 20.95, "ωB97M-V_SMD_solvation_energy_kJ_per_mol": -1019.2, "CCSD_T1_diagnostic": 0.0124, "B3LYP-D4_zero_point_energy_kJ_per_mol": 429.1, "symmetry_number": 4, "searched": {"relaxations by the learned potential": 660, "constitutions ranked by DFT": 46, "forms that DFT began to relax": 9}, "B3LYP-D4_harmonic_wavenumbers_cm⁻¹": "100i 36 45 64 82 88 99 105 114 122 129 136 147 151 182 214 216 288 310 328 342 364 366 374 386 404 429 465 474 477 490 496 529 562 667 673 676 681 781 827 889 932 984 1019 1063 1184 1575 1577 1578 1593 1595 3190 3610 3713 3715 3721 3733 3743 3766 3770 3786 3787 3794", "B3LYP-D4_atoms_Å": "In 0.000 0.000 0.000; O -1.480 -0.748 -1.327; P -1.323 -1.969 -2.232; O -1.452 -3.191 -1.202; O -0.070 -2.034 -3.036; O -2.559 -2.055 -3.218; O 1.548 -0.548 -1.479; O -1.531 0.760 1.388; O 1.613 0.613 1.371; O -0.022 2.009 -0.902; O 0.129 -1.990 0.999; H 1.588 1.544 1.655; H -0.193 -2.003 1.917; H 1.136 -1.146 -2.166; H -2.331 0.208 1.451; H -0.287 2.737 -0.313; H -0.393 -2.665 0.516; H -3.438 -2.035 -2.800; H 1.690 0.082 2.184; H -1.223 0.896 2.302; H 2.310 -1.026 -1.108; H 0.812 2.287 -1.322; H -1.280 -4.072 -1.579", "forms_compared_with_outer_waters": {"about": "Each is from its own search, and as DFT left it. Their free energies are by ωB97M-V and the learned potential's vibrations, and are unsure by about 10 kJ/mol. ", "forms": [{"form": "[In(H₂PO₄)(H₂O)₅]²⁺", "spin": "singlet", "shape": "octahedral", "donors": {"phosphoryl O of H₂PO₄": 1, "H₂O": 5}, "the_ligands'_movable_protons_are_on": {"phosphoryl O": 2}, "free_energy_kJ_per_mol": 0}, {"form": "[In(H₂PO₄)(H₂O)₆]²⁺", "spin": "singlet", "shape": "capped trigonal prismatic", "donors": {"phosphoryl O of H₂PO₄": 1, "H₂O": 6}, "the_ligands'_movable_protons_are_on": {"phosphoryl O": 2}, "free_energy_kJ_per_mol": 20}]}, "its_clusters_with_outer_waters": [{"hydrogen_bonds_given_to_the_outer_waters": 10, "hydrogen_bonds_taken_from_them": 4, "ωB97M-V_charge_on_them_e": 0.74, "B3LYP-D4_bonds_to_the_centre_Å": {"phosphoryl O of H₂PO₄": [2.122], "H₂O": [2.156, 2.19, 2.214, 2.248, 2.262]}, "ωB97M-V_chemical_potential_less_that_with_no_outer_waters_kJ_per_mol": -65.8}], "the_first_cluster's_B3LYP-D4_atoms_Å": "In 0.000 0.000 0.000; O -1.319 -0.637 -1.535; P -1.553 -2.049 -2.063; O -2.112 -2.860 -0.802; O -0.349 -2.724 -2.644; O -2.719 -1.982 -3.120; O 1.497 -1.442 -0.856; O -1.606 1.293 0.807; O 1.456 0.339 1.601; O 0.794 1.628 -1.169; O -0.735 -1.686 1.317; H 1.036 0.674 2.446; H -1.304 -1.300 2.034; H 1.062 -2.045 -1.503; H -2.310 1.478 0.113; H 0.091 2.016 -1.776; H -1.309 -2.271 0.775; H -3.487 -1.400 -2.800; H 1.864 -0.534 1.815; H -2.034 0.850 1.582; H 1.852 -1.995 -0.120; H 1.145 2.384 -0.606; H -2.203 -3.876 -0.907; O -0.274 -5.436 -2.886; H -0.219 -4.449 -2.832; H 0.579 -5.759 -2.558; O -3.303 1.829 -1.152; H -3.967 2.516 -0.988; H -3.796 1.051 -1.524; O -4.328 -1.590 0.426; H -3.955 -0.937 1.039; H -3.552 -2.099 0.109; O -7.008 -0.223 -3.205; H -7.374 -1.078 -3.481; H -7.686 0.155 -2.623; O 2.055 -2.348 1.653; H 1.133 -2.576 1.869; H 2.618 -2.981 2.125; O -2.059 -0.124 3.053; H -2.778 -0.264 3.686; H -1.336 0.350 3.529; O 1.692 3.561 0.393; H 0.958 3.657 1.047; H 1.763 4.422 -0.046; O -2.312 -5.407 -1.107; H -2.108 -5.894 -0.294; H -1.549 -5.576 -1.722; O -1.144 2.512 -2.729; H -1.966 2.326 -2.213; H -1.147 3.468 -2.884; O -0.427 3.429 2.129; H -0.972 2.809 1.593; H -1.001 4.182 2.338; O 0.171 1.311 3.728; H -0.027 2.207 3.359; H 0.637 1.452 4.566; O -4.537 -0.426 -2.052; H -4.623 -0.838 -1.157; H -5.447 -0.372 -2.436"}], "run_times": ["a search by a learned potential (OrbMol-v2, with a cheap continuum), with single points by B3LYP-D4 in C-PCM water in PySCF, 3 runs (3 to 25 atoms): 18 to 179 s each on 8 vCPUs (AMD EPYC).", "relaxation of the likeliest forms by B3LYP-D4 in C-PCM water, in PySCF, 4 runs (19 to 26 atoms): 99 to 976 s each on 8 vCPUs (AMD EPYC, Intel Xeon).", "a search by a learned potential (OrbMol-v2, with a cheap continuum), with single points and forces by B3LYP-D4 in C-PCM water in PySCF (25 atoms): 411 s on 8 vCPUs (AMD EPYC).", "relaxation of the likeliest forms by B3LYP-D4 in C-PCM water, in PySCF, 2 runs (3 to 7 atoms): 17 to 50 s each on 4 vCPUs (AMD EPYC).", "vibrations by B3LYP-D4 in C-PCM water, in PySCF, 2 runs (3 to 7 atoms): 5 to 67 s each on 4 vCPUs (AMD EPYC).", "def2-TZVPD single points in PySCF, in four functionals in SMD water, and in ωB97M-V also in C-PCM and a vacuum, 11 runs (3 to 26 atoms): 11 to 963 s each on 4 vCPUs (AMD EPYC, Intel Xeon).", "vibrations by B3LYP-D4 in C-PCM water, in PySCF, 4 runs (19 to 25 atoms): 238 to 633 s each on 16 vCPUs (AMD EPYC, Intel Xeon).", "a search of outer waters by a learned potential (OrbMol-v2, with a cheap continuum), 9 runs (43 to 62 atoms): 651 to 1,057 s each on 32 vCPUs (AMD EPYC, Intel Xeon).", "relaxation with outer waters by B3LYP-D4 in C-PCM water, in PySCF, 8 runs (43 to 61 atoms): 320 to 1,431 s each on 16 vCPUs (AMD EPYC, Intel Xeon).", "def2-TZVPD single points in PySCF, in three functionals in SMD water, 5 runs (43 to 55 atoms): 411 to 1,727 s each on 16 vCPUs (AMD EPYC).", "def2-TZVPD single points in PySCF, in three functionals in SMD water, 4 runs (59 to 62 atoms): 846 to 1,054 s each on 32 vCPUs (AMD EPYC, Intel Xeon).", "vibrations with outer waters by B3LYP-D4 in C-PCM water, in PySCF, 10 runs (43 to 59 atoms): 1,238 to 2,878 s each on 32 vCPUs (AMD EPYC, Intel Xeon).", "a search by a learned potential (OrbMol-v2, with a cheap continuum), with single points by B3LYP-D4 in C-PCM water in PySCF (26 atoms): 327 s on 16 vCPUs (AMD EPYC).", "a search by a learned potential (OrbMol-v2, with a cheap continuum), with single points and forces by B3LYP-D4 in C-PCM water in PySCF, 2 runs (26 atoms): 424 to 494 s each on 16 vCPUs (AMD EPYC).", "a search for forms with more bound waters by a learned potential (OrbMol-v2, with a cheap continuum), with single points by B3LYP-D4 in C-PCM water in PySCF (26 atoms): 75 s on 8 vCPUs (Intel Xeon).", "relaxation with outer waters by B3LYP-D4 in C-PCM water, in PySCF (62 atoms): 901 s on 32 vCPUs (AMD EPYC)."]}